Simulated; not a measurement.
{"formula": "K2PbNpO6", "space_group": "Fm-3m", "property": "altermagnetism and spin splitting", "method": {"name": "r²SCAN", "program": "dft", "known_error": "Its classing of a given order agreed with a second analysis for all 137 antiferromagnets in our tests, so it is as sure as the calculated order and structure."}, "notes": ["The values leave out spin–orbit coupling.", "The remaining notes are on the crystal's structure and ground state.", "A partly filled 5f shell has several states in r²SCAN, and a calculation can end in one that is up to 0.1 eV per atom above the lowest, with another gap and another ranking of the magnetic orders.", "The moments on neptunium are the spins alone, without the orbital moment, which opposes the spin and is usually as large or larger. The real moments on neptunium, and their order, may be quite different, or they may vanish.", "r²SCAN puts the filled 5f levels of neptunium too high and the empty ones too low, so the real gap may be much wider than r²SCAN's, as it was by 1.5 to 2 eV in our tests of three dioxides.", "With spin–orbit coupling a gap in r²SCAN is usually too narrow, so it needn't be nearer the real one than the gap without.", "r²SCAN can choose the wrong magnetic order, or give one to a crystal that really has none."], "structure": {"cell": {"a": 8.445}, "sites": [["K", "8c", 0.25, 0.25, 0.25], ["Pb", "4a", 0, 0, 0], ["Np", "4b", 0.5, 0.5, 0.5], ["O", "24e", 0.2569, 0, 0]], "relaxed_in": "r²SCAN", "starting_structure": "a calculated one from the Alexandria database"}, "values": {"is_altermagnet": false, "largest_spin_moment_within_a_sphere_μB": 1.01}, "ground_state": {"method": "r²SCAN", "program": "dft", "energy_above_hull_meV_per_atom": 4, "magnetic_order": "antiferromagnetic"}, "notes_on_the_results": {"notes": ["In the calculated order, spins are opposed in 2/3 of the Np–Np pairs at 5.97 Å and in none at 8.44 Å. The real crystal's pattern can be another.", "It isn't an altermagnet, since a translation takes one spin's atoms to the other's, which makes the two spins' bands the same at every k-point. None of the orders that were searched is one."]}}